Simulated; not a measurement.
{"formula": "Cs5P5Se12", "space_group": "P-4", "property": "the gap in a hybrid whose exact exchange follows the crystal's screening at every distance", "method": {"name": "a range-separated dielectric-dependent hybrid, starting from the crystal as relaxed in r²SCAN+rVV10", "program": "dft", "run_in": "DD-RSH-CAM with r²SCAN's spin–orbit coupling", "in_general": "DD-RSH-CAM (Chen et al., 2018, Phys. Rev. Materials 2, 073803) has full exact exchange at short range, and at long range a share 1/ε∞, by r²SCAN. Elements beyond Ni bring spin–orbit coupling, except beside some lanthanides. Zero-point motion is omitted. On 37 semiconductors without O or Cu, at measured cells, its mean error was 0.16 eV, and plain HSE06's 0.22. Many oxides' gaps are 0.5 to 1 eV too wide. The DFT code gives the permittivity, the screening and the levels. Our own scripts fit the range, and find the band edges, taking levels between the k-mesh's points from a like hybrid of shorter range."}, "caution": "Some of these results are doubtful; see the notes after them.", "structure": {"cell": {"a": 13.877, "c": 7.524}, "sites": [["Cs", "2e", 0, 0, 0.2478], ["Cs", "4h", 0.0334, 0.3239, 0.2541], ["Cs", "4h", 0.3141, 0.3455, 0.7299], ["P", "2g", 0, 0.5, 0.7555], ["P", "4h", 0.1132, 0.7444, 0.7469], ["P", "4h", 0.2016, 0.6066, 0.7328], ["Se", "4h", 0.0352, 0.314, 0.7487], ["Se", "4h", 0.1301, 0.5209, 0.9577], ["Se", "4h", 0.1487, 0.8231, 0.5071], ["Se", "4h", 0.151, 0.816, 0.9925], ["Se", "4h", 0.1629, 0.5335, 0.4888], ["Se", "4h", 0.3508, 0.6292, 0.782]], "relaxed_in": "r²SCAN+rVV10", "starting_structure": "a measured one from the Crystallography Open Database"}, "values": {"band_gap_by_DD-RSH-CAM_in_eV": 2.9, "excess_of_the_least_direct_gap_over_the_band_gap_by_DD-RSH-CAM_in_eV": null, "electronic_permittivity_by_r²SCAN": 4.79, "inverse_range_of_the_screening_in_Å⁻¹": 1.15}, "notes_on_the_results": {"notes": ["The DFT code calculated the crystal as relaxed in r²SCAN+rVV10, with no atom moved, and made its orbitals self-consistent in the dielectric-dependent hybrid DD-RSH-CAM. Here its share of exact exchange falls from 100% at short range to 20.9% at long range, and the rest is PBE's. The share is half way down when two electrons are 0.41 Å apart.", "The share at long range is the inverse of the electronic permittivity, which by perturbation theory in r²SCAN is 4.79, the mean of the principal values 4.46, 4.95 and 4.95.", "The inverse range, μ = 1.15 Å⁻¹, is fitted to the screening, as calculated at 3272 wavevectors in the random-phase approximation on r²SCAN's bands.", "Band gap in DD-RSH-CAM, with r²SCAN's change from spin–orbit coupling: 2.90 eV. Without the coupling the band gap is 2.91 eV, indirect, from Γ to M. The least direct gap is 3.11 eV, at Γ.", "The hybrid's own run with the coupling didn't finish, so the change that the coupling makes is r²SCAN's. Where that change is large, the gap may be up to 0.2 eV too wide. Whether it is direct with the coupling isn't known."], "on_the_method": {"caveats": ["The hybrid's own run with the coupling didn't finish, so the change that the coupling makes is r²SCAN's. Where that change is large, the gap may be up to 0.2 eV too wide."]}}, "run_times": {"this_calculation": ["r²SCAN DFPT permittivity and Born charges with their ground state (44 atoms, 12 k-points, further k-points of its own for the field's response): 2.6 min on 16 vCPUs (AMD EPYC).", "RPA@r²SCAN dielectric matrix at one q-point with its ground state (44 atoms, 1 k-point, 6,044 empty bands, 100 eV screening cutoff): 8.3 min on 16 vCPUs (AMD EPYC).", "DD-RSH-CAM single point (44 atoms, 4 k-points): 4.6 min on 32 vCPUs (AMD EPYC).", "DD-RSH-CAM's screened stand-in single point with band energies (44 atoms, 4 k-points, bands at 4 k-points): 15 min on 32 vCPUs (AMD EPYC).", "r²SCAN+SOC single point with band energies (44 atoms, 4 k-points, with a search for the band edges over many further k-points): 1.8 min on 16 vCPUs (AMD EPYC).", "The DFT code, check of an input that wasn't run, unfinished: 24 s on 32 vCPUs (AMD EPYC).", "r²SCAN single point (44 atoms, 8 k-points): 66 s on 4 vCPUs (Intel Xeon).", "r²SCAN single point (44 atoms, 45 k-points): 43 s on 16 vCPUs (AMD EPYC).", "r²SCAN single point with band energies, 2 runs (44 atoms, 8 k-points): 70 s (bands at 10 k-points) and 4.8 min (bands at 45 k-points) on 16 vCPUs (Intel Xeon).", "Together these used 16 vCPU-hours."]}}